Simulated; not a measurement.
{"formula": "HfZr2NiRh2Al3", "space_group": "Amm2", "property": "electric field gradients and quadrupole couplings", "method": {"name": "r²SCAN", "program": "our DFT code", "known_error": "In our tests on 74 crystals, 83 quadrupole couplings of various elements lay typically 10% from the measured ones, and within 25% four times in five, though small ones can be far off."}, "notes": ["The gradients are for atoms at rest. Vzz is the tensor's principal value of largest size. A coupling is the size of eQVzz/h, for the isotope's tabulated quadrupole moment Q (Stone, IAEA, INDC(NDS)-0833, 2021). A site's number counts its element's sites in the structure's order.", "Spin–orbit coupling is left out, which can move the gradients at and beside Hf. In our tests it moved some heavy elements' by next to nothing, and Bi's in Bi₂Se₃ by over half.", "The gradient at Ni is less sure than the known error says. In our repeats of gradients over 0.3 × 10²¹ V/m² that passed our other checks, our DFT code's and VASP's sizes differed by over a quarter at 17 of 48 sites of Ni and 12 of 44 of Ir, against 4% of all others."], "caution": "Some of these results are doubtful; see the notes after them.", "structure": {"cell": {"a": 3.441, "b": 12.23, "c": 7.093}, "sites": [["Hf", "2a", 0, 0, 0], ["Zr", "4d", 0, 0.2028, 0.3928], ["Ni", "2a", 0, 0, 0.597], ["Rh", "4e", 0.5, 0.1653, 0.095], ["Al", "2b", 0.5, 0, 0.35], ["Al", "4e", 0.5, 0.1224, 0.7191]], "relaxed_in": "r²SCAN", "starting_structure": "a calculated one from the Open Quantum Materials Database"}, "values": {"sites": {"Hf": {"Vzz_1e21_V_per_m2": 12.4, "asymmetry": 0.29, "isotope": "177Hf", "quadrupole_coupling_size_MHz": 1008, "highest_NQR_line_MHz": 214}, "Zr": {"Vzz_1e21_V_per_m2": 4.68, "asymmetry": 0.5, "isotope": "91Zr", "quadrupole_coupling_size_MHz": 19.9, "highest_NQR_line_MHz": 5.71}, "Ni": {"Vzz_1e21_V_per_m2": 2.74, "asymmetry": 0.2, "isotope": "61Ni", "quadrupole_coupling_size_MHz": 10.7, "highest_NQR_line_MHz": 5.4}, "Rh": {"Vzz_1e21_V_per_m2": 17.3, "asymmetry": 0.03}, "Al1": {"Vzz_1e21_V_per_m2": 0.98, "asymmetry": 0.81, "Vzz_axis": "along a", "isotope": "27Al", "quadrupole_coupling_size_MHz": 3.47, "highest_NQR_line_MHz": 0.946}, "Al2": {"Vzz_1e21_V_per_m2": 0.85, "asymmetry": 0.55, "Vzz_axis": "along a", "isotope": "27Al", "quadrupole_coupling_size_MHz": 3.02, "highest_NQR_line_MHz": 0.861}}}, "ground_state": {"method": "r²SCAN", "program": "our DFT code", "energy_above_hull_meV_per_atom": 1, "magnetic_order": "none"}, "notes_on_the_results": {"notes": ["By Löwdin's projections, Al1's p orbital along the axis of Vzz holds 0.80 electrons, and the two across it 0.85 each on average; Al2's p orbital along the axis of Vzz holds 0.80 electrons, and the two across it 0.85 each on average. These counts move charge from anions to cations, so they compare only between sites with like neighbours, and to about 0.03 electron. In our tests an imbalance of under 0.2 electron followed the gradient poorly.", "At Hf, Zr, Ni and Rh, a coarser mesh of k-points may change the gradient by up to a quarter, or by 0.04 × 10²¹ V/m² where it is small.", "Where the asymmetry is near 1, Vzz's sign and axis say little."]}, "run_times": {"this_property": ["Our DFT code, r²SCAN single point with electric field gradients, 2 runs (9 atoms): 32 s (1,344 k-points) and 47 s (2,880 k-points) on 16 vCPUs (AMD EPYC).", "Our DFT code, r²SCAN single point (9 atoms, 576 k-points): 54 s on 4 vCPUs (AMD EPYC).", "Together these used 25 vCPU-minutes."]}}